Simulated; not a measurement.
{"formula": "Sc2Rh3Si5", "space_group": "Ibam", "property": "orbital make-up of the electronic states", "method": {"name": "r²SCAN, with Löwdin's projections of the states", "program": "our DFT code", "known_error": "In our tests on 61 crystals, our DFT code and VASP agreed within 0.05 eV on a centre and 1 point on a share nine times in ten, but another choice of orbitals often changes a share by 10 to 60% of itself, and typically moves a centre by 0.1 eV, or by 0.3 for an early metal's d and 0.7 for a metal's p."}, "notes": ["Our DFT code projects the states on free atoms' orbitals, made orthogonal by Löwdin's method, and our own script averages over energy, so counts and shares are approximate.", "A shell's centre is the mean energy of the middle 80% of its filled states, over all its element's atoms, and its marks are the means around their 10% and 90% points. Its count includes its share of the bonds, so a formally empty shell has one too.", "Energies are from the Fermi level, and states are counted down to −12 eV, or −17 for Sc 3d and Si 3p. A shell may have gaps between its marks, so its centre is a mean and needn't be a level. Weight in a distant band can pull a mark far out, and the centre too.", "Densities of states are of both spins, and are converged to about 5%, except beside narrow peaks and in dips. Those at the Fermi level are averaged over about 0.1 eV, so beside a steep edge they take in its tail.", "The rest of the states lies in shells that aren't named, such as most elements' outer s, or in no orbital, as between the atoms. Most metals' empty p shells aren't projected on, so their neighbours' counts and shares take in part of that weight.", "The d shell of Sc is wide enough to take in part of the neighbours' states, so its weight in the filled states and at the Fermi level can be too high."], "caution": "The crystal's structure or ground state is in some doubt; see the notes after the results.", "values": {"filled_shells": {"Sc 3d": {"electrons_per_atom": 1.9, "centre_eV": -2.23, "lower_mark_eV": -6.6, "upper_mark_eV": -0.3}, "Rh 4d": {"electrons_per_atom": 8.4, "centre_eV": -3.73, "lower_mark_eV": -6.1, "upper_mark_eV": -1.7}, "Si 3p": {"electrons_per_atom": 2.8, "centre_eV": -4.25, "lower_mark_eV": -8.3, "upper_mark_eV": -1.0}}, "states_at_the_fermi_level_per_eV_per_atom": 0.37, "mean_states_per_eV_per_atom_in_ranges_from_the_fermi_level": {"−1.5 to 0 eV": 0.44, "−0.3 to 0 eV": 0.42, "0 to 0.3 eV": 0.4, "0 to 1.5 eV": 0.34}, "shares_at_the_fermi_level_percent": {"Sc 3d": 32, "Si 3p": 31, "Rh 4d": 25, "the rest": 12}, "states_at_the_fermi_level_per_eV_per_atom_of_its_element": {"Sc 3d": 0.59, "Rh 4d": 0.31, "Si 3p": 0.23}}, "structure": {"cell": {"a": 9.748, "b": 11.349, "c": 5.584}, "sites": [["Sc", "8j", 0.2278, 0.3669, 0], ["Rh", "4a", 0, 0, 0.25], ["Rh", "8j", 0.1106, 0.6409, 0], ["Si", "4b", 0.5, 0, 0.25], ["Si", "8g", 0, 0.2204, 0.25], ["Si", "8j", 0.1605, 0.1037, 0]], "relaxed_in": "r²SCAN", "starting_structure": "a calculated one from the Alexandria database"}, "ground_state": {"method": "r²SCAN", "program": "our DFT code", "energy_above_hull_meV_per_atom": 20, "magnetic_order": "none"}, "notes_on_the_results": {"notes": ["Within 1.5 eV of the Fermi level the density of states, per eV and atom and averaged over about 0.1 eV, is highest (0.49) at −0.85 eV. Within 1.5 eV of the Fermi level it is lowest (0.24) at +0.55 eV.", "The remaining notes are on the crystal's structure and ground state.", "Another structure of this formula, one built by analogy with a form of Y₂Rh₃Si₅, in space group C2/c, lies 8 meV per atom below the crystal."]}, "run_times": {"this_property": ["Our DFT code, r²SCAN single point with density of states (20 atoms, 8×8×8 k-mesh, 14×14×14 k-mesh for the density of states): 2.5 min on 16 vCPUs (Intel Xeon)."]}}